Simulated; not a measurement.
{"formula": "BaRu4As12", "space_group": "Im-3", "property": "Mössbauer parameters", "of": {"nucleus": "99Ru"}, "method": {"name": "r²SCAN", "program": "dft", "known_error": "In our tests its isomer shifts missed 11 measured ones by 0.06 mm/s on average, of a range of 1.9."}, "notes": ["The parameters are for atoms at rest. Velocities are for the γ ray of 89.4 keV. The coupling is eQVzz, for the excited level's tabulated quadrupole moment Q of +231 mb (Stone, IAEA, INDC(NDS)-0833, 2021).", "The isomer shift is against Ru metal, from the density at the nucleus by a straight line that is fitted to the measured shifts of 11 sites. Four of those are complex ions, which we calculated in salts of our own choice. We haven't compared this nucleus's calculated couplings with measured ones."], "values": {"sites": {"Ru": {"isomer_shift_mm_per_s": -0.41, "quadrupole_coupling_mm_per_s": 0.45, "Vzz_1e21_V_per_m2": 5.8, "asymmetry": 0, "Vzz_axis": "along ⟨111⟩"}}}, "structure": {"cell": {"a": 8.585}, "sites": [["Ba", "2a", 0, 0, 0], ["Ru", "8c", 0.25, 0.25, 0.25], ["As", "24g", 0, 0.1512, 0.3535]], "relaxed_in": "r²SCAN", "starting_structure": "a calculated one from the Materials Project"}, "ground_state": {"method": "r²SCAN", "program": "dft", "energy_above_hull_meV_per_atom": 15, "magnetic_order": "none"}, "notes_on_the_results": {"notes": ["By Löwdin's projections, Ru's d orbitals hold 7.48 electrons, and dxy + dx²−y² − (dxz + dyz)/2 − dz² is −0.09, with z along the axis of Vzz. These counts move charge from anions to cations, so they compare only between sites with like neighbours, and to about 0.03 electron. A positive imbalance makes Vzz more positive, but uneven p orbitals, which aren't counted, often outweigh it."]}, "run_times": {"this_property": ["r²SCAN single point with electric field gradients (17 atoms, 9×9×9 k-mesh): 31 s on 16 vCPUs (Intel Xeon).", "r²SCAN single point with electric field gradients (17 atoms, 256 k-points): 12 s on 4 vCPUs (AMD EPYC).", "r²SCAN single point (17 atoms, 256 k-points): 18 s on 4 vCPUs (AMD EPYC).", "Together these used 10 vCPU-minutes."]}}